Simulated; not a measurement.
{"formula": "Ni5ZnSb", "space_group": "P4/mmm", "property": "plasma frequency and Fermi velocity", "method": {"name": "r²SCAN", "program": "The DFT code and BoltzTraP2 26.3.1", "known_error": "In our tests on 28 metals, its plasma frequencies missed the measured ones by 13% in the median and were mostly too high, most of all in the magnets Fe and FeSn, at 1.7 and 2.6 times the measured."}, "notes": ["BoltzTraP2 interpolated the bands from 735 irreducible k-points. The sums over the Fermi surface are at 300 K, without spin–orbit coupling. The plasma frequency is Drude's, unscreened. All electrons are taken to have one mean free path λ, which isn't calculated. Correlations that make electrons heavier are left out.", "These are the figures of the magnetic order that is given, and can change much with that order."], "caution": "The crystal's structure or ground state is in some doubt; see the notes after the results.", "structure": {"cell": {"a": 3.578, "c": 7.049}, "sites": [["Ni", "1a", 0, 0, 0], ["Ni", "4i", 0, 0.5, 0.2429], ["Zn", "1c", 0.5, 0.5, 0], ["Sb", "1b", 0, 0, 0.5]], "relaxed_in": "r²SCAN", "starting_structure": "a calculated one from the Alexandria database"}, "values": {"plasma_frequency_eV": 3.16, "rms_fermi_velocity_1e5_m_per_s": 2.66, "resistivity_times_mean_free_path_1e-16_ohm_m2": 18.1, "lowest_plasma_frequency_eV": 3.12, "highest_plasma_frequency_eV": 3.18, "resistivity_times_mean_free_path_along_best_axis_1e-16_ohm_m2": 16.3, "resistivity_times_mean_free_path_along_worst_axis_1e-16_ohm_m2": 22.9}, "ground_state": {"method": "r²SCAN", "program": "dft", "energy_above_hull_meV_per_atom": 69, "magnetic_order": "antiferromagnetic", "kind_of_order_is_decided_in_this_method": false}, "notes_on_the_results": {"notes": ["The plasma frequency is 3.18 eV in the ab plane and 3.12 along c, with a root mean square of 3.16. On their own k-mesh, these sums have 0.69 states per eV and atom at the Fermi level.", "The resistivity times λ is 16.3 × 10⁻¹⁶ Ω m² in the ab plane and 22.9 along c, with a harmonic mean of 18.1.", "The remaining notes are on the crystal's structure and ground state.", "The magnetic order is undecided, since the lowest states are too close to rank with confidence. DFT often gives a metal weak moments that the real one lacks, so this one's may not be real."]}, "run_times": {"this_property": ["r²SCAN single point with band energies, 8 runs (14 atoms, 484 k-points, spin-polarised): from 22 s (bands at 56 k-points) to 59 s (bands at 320 k-points) on 16 vCPUs (AMD EPYC), summing to 5.6 min.", "BoltzTraP2, band interpolation and Boltzmann transport, 4 runs (14 atoms, 24 bands): from 4 s (56 irreducible k-points) to 17 s (735 irreducible k-points) on 4 vCPUs (AMD EPYC), summing to 35 s.", "Together these used 92 vCPU-minutes."]}}